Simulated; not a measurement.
{"formula": "ZrPt", "space_group": "Cmcm", "property": "relaxed structure and ground state", "method": {"name": "BLYP", "program": "dft", "in_general": "The crystal is relaxed with density functional theory in a plane-wave PAW code, using BLYP, a GGA functional, with spin. DFT starts from a learned potential's guess (PET-MAD or PET-OMat) where that lies near the starting structure, and from the starting structure too where the guess goes far. A few collinear magnetic orders are tried wherever a moment survives, and the relaxation keeps the starting symmetry unless such an order lowers it. All this is at 0 K, for perfectly ordered crystals, without zero-point energy, spin–orbit coupling, a Hubbard U or long-range dispersion forces."}, "values": {"volume_Å3_per_atom": 20.27, "density_g_per_cm3": 11.73, "formation_energy_eV_per_atom": -1.213, "band_gap_eV": 0.0, "magnetic_order": "none"}, "structure": {"cell": {"a": 3.553, "b": 10.568, "c": 4.319}, "sites": [["Zr", "4c", 0, 0.1414, 0.25], ["Pt", "4c", 0, 0.4051, 0.25]], "relaxed_in": "BLYP", "starting_structure": "a calculated one from the Materials Project", "before_relaxation": {"space_group": "Cmcm", "cell": {"a": 3.433, "b": 10.407, "c": 4.282}, "sites": [["Zr", "4c", 0, 0.1413, 0.25], ["Pt", "4c", 0, 0.4077, 0.25]]}}, "notes_on_the_results": {"notes": ["Relaxed ZrPt: space group Cmcm, 4 atoms in the primitive cell, 20.27 Å³ per atom, 11.73 g/cm³", "Neighbours: Zr has 7 Pt (1 at 2.79, 4 at 2.84 and 2 at 3.06 Å) and 8 Zr (2 at 3.55, 4 at 3.62 and 2 at 3.69 Å). Pt has 7 Zr (1 at 2.79, 4 at 2.84 and 2 at 3.06 Å) and 2 Pt at 2.95 Å.", "Formation energy: −1.213 eV per atom, from hcp Zr (space group P6_3/mmc) and fcc Pt (space group Fm-3m).", "Magnetism: no moments. No lower state came from starting with parallel spins.", "Band gap (BLYP): none, so it is a metal. The density of states at the Fermi level, averaged over about 0.1 eV, is 0.47 per eV per atom."]}, "run_times": {"this_calculation": ["BLYP single point, 4 runs (4 atoms): from 4 s (144 k-points, spin-polarised) to 7 s (420 k-points, spin-polarised, light settings) on 4 vCPUs, summing to 20 s.", "BLYP relaxation (4 atoms, 480 k-points, 6 steps): 14 s on 4 vCPUs (AMD EPYC).", "BLYP relaxation (4 atoms, 2,700 k-points, 5 steps): 8 s on 16 vCPUs (AMD EPYC).", "BLYP single point with band energies (4 atoms, 540 k-points, bands at 446 k-points): 15 s on 4 vCPUs (AMD EPYC).", "Together these used 5.4 vCPU-minutes."]}}